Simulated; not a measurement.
{"material": "amorphous HfMgO₃ on monolayer WSe₂", "family": "amorphous insulators on monolayer channels", "design": {"channel": "WSe2", "host": "Hf", "guest": "Mg", "share": 0.5, "nitrogen": 0}, "what": "one periodic stack of amorphous HfMgO₃ and monolayer WSe₂, with two interfaces", "formula": "Hf26Mg26W12H8O82Se24", "method": "A stack is periodic, with one perfect trigonal prismatic sheet of 12 formula units between the two faces of a film of the insulator. The film was melted and quenched alone by the learned potential PET-MAD, with every mass set to 25 u, and four hydrogens on each face, which extra anions balance (two H₂O in an oxide). Restraints kept it within 21 Å, the anions apart, and each hydrogen on an anion near its face. That potential, with D3's dispersion, laid the sheet on the film and set the stack's height. Then r²SCAN+rVV10 relaxed its atoms for up to about eight steps at Γ, and r²SCAN at one other k-point lined up the sheet and the film's middle by the potentials at their atoms. The insulator's edges are medians over 6 cells of the glass alone, which PET-MAD quenched and r²SCAN relaxed. They are from PBE0 with 1/ε∞ of exact exchange, in one snapshot of PET-MAD's zero-point and 300 K vibrations. The sheet is cut from the 2H crystal, as r²SCAN+rVV10 relaxes that. Its edges are the free sheet's in HSE06, each moved as spin–orbit coupling moves r²SCAN's. The code is our DFT code, but for the crystal, the spin–orbit shifts and the glass's ε∞, which are VASP's.", "check_against_measurements": {"summary": "This method failed its check, against 20 barriers for holes by photoemission on MoS₂ and WS₂ of one or more layers. A change of insulator was 1.31 eV off (root mean square), where 0.5 was allowed and predicting no change gives 1.28. The values were 1.0 eV off, and the worst, one each of TiO₂ and ZnO, 2.5 eV. Three changes of channel on silica were 0.95 eV off, against 0.57. Six conduction edges by internal photoemission were from 0.4 eV too low to 1.4 eV too high. These figures are from before hydrogen was tethered to the anions in the melt. The channel's gap, which the barrier for electrons subtracts, is unchecked, as are the density, the permittivity and the bonds.", "properties": {}}, "caveats": ["The barriers rest on the dipoles of the film's faces, which the potential and the assumed amount of hydrogen set, and the standard errors leave that out. The potential feels no long-range field, and nothing keeps a film unpolarised. So a stack's barriers are for the film's middle, between faces whose own can differ by 2 eV. An insulator that is grown on a sheet may meet it quite differently, and its screening of the sheet's gap isn't included.", "A stack has a gap if r²SCAN gives it over 0.3 eV at its one k-point. The others are averaged in, and the mean is unsound if they are the majority.", "By our own rule, a cell is partly crystallised if its cations' strongest Bragg peak is over half a perfect crystal's. Glassy ones have 0.15 to 0.4 of it, and some lie between.", "The hybrid's gaps of these glasses can miss those of real films by about 2 eV either way. Silica's is 9.9 eV against a measured 8.9 (Afanas'ev and Stesmans, 2000).", "The quick quench leaves defects in some films, such as molecules of water, or silicon with under four anions."], "this_stack": {"electron_barrier_ev": 1.752, "hole_barrier_ev": 2.65, "r2scan_gap_at_one_k_point_ev": 2.296}, "mean_of_all_stacks": {"electron_barrier_ev": 2.157, "hole_barrier_ev": 2.246, "percent_with_a_gap": 100.0}, "partly_crystallised": false, "strongest_bragg_peak_of_the_cations": 0.257, "closest_pair_across_without_hydrogen": {"atoms": "Se–O", "angstrom": 3.15}, "hydrogens_on_no_anion": 0, "oxygens_with_two_or_more_hydrogens": 0, "quench_ps": 14.4, "structure_from_learned_potential": {"lattice_angstrom": [[11.424, 0.0, 0.0], [-5.712, 9.894, 0.0], [0.0, 0.0, 25.22]], "sites_fractional": [["W", 0.1769, 0.6716, 0.0583], ["Se", 0.8445, 0.3388, 0.9917], ["Se", 0.8449, 0.3393, 0.122], ["W", 0.3438, 0.0044, 0.0582], ["Se", 0.0109, 0.6722, 0.992], ["Se", 0.0103, 0.671, 0.1246], ["W", 0.1774, 0.1716, 0.0587], ["Se", 0.841, 0.8349, 0.9951], ["Se", 0.8439, 0.8382, 0.1248], ["W", 0.3437, 0.5047, 0.059], ["Se", 0.0107, 0.1719, 0.9929], ["Se", 0.0106, 0.1722, 0.1246], ["W", 0.5096, 0.8376, 0.0585], ["Se", 0.1784, 0.5055, 0.9924], ["Se", 0.1767, 0.5051, 0.1246], ["W", 0.5107, 0.338, 0.059], ["Se", 0.1767, 0.0048, 0.9925], ["Se", 0.1777, 0.0048, 0.1246], ["W", 0.6746, 0.6689, 0.0597], ["Se", 0.3442, 0.338, 0.9932], ["Se", 0.3436, 0.3377, 0.1249], ["W", 0.8438, 0.0055, 0.0588], ["Se", 0.5099, 0.6704, 0.9928], ["Se", 0.5092, 0.6717, 0.1252], ["W", 0.6768, 0.1714, 0.0574], ["Se", 0.3438, 0.838, 0.9921], ["Se", 0.3434, 0.8382, 0.1243], ["W", 0.8438, 0.506, 0.0579], ["Se", 0.51, 0.1717, 0.9922], ["Se", 0.5109, 0.1707, 0.1241], ["W", 0.0112, 0.8375, 0.0589], ["Se", 0.6757, 0.5044, 0.9927], ["Se", 0.6776, 0.5036, 0.1252], ["W", 0.0119, 0.3392, 0.058], ["Se", 0.6772, 0.0038, 0.9923], ["Se", 0.677, 0.0059, 0.1236], ["O", 0.2497, 0.7081, 0.4896], ["O", 0.7172, 0.0914, 0.8543], ["Mg", 0.9377, 0.2916, 0.364], ["O", 0.5879, 0.8168, 0.7408], ["Mg", 0.0338, 0.5331, 0.4729], ["O", 0.9705, 0.9932, 0.8912], ["Mg", 0.0038, 0.0731, 0.746], ["Hf", 0.423, 0.7602, 0.5232], ["O", 0.366, 0.9801, 0.4275], ["O", 0.1981, 0.5177, 0.766], ["Hf", 0.1939, 0.8352, 0.4583], ["O", 0.2204, 0.1417, 0.4553], ["O", 0.3227, 0.0015, 0.7308], ["Mg", 0.5939, 0.0651, 0.4206], ["Hf", 0.8311, 0.9069, 0.6077], ["O", 0.6338, 0.0401, 0.6454], ["O", 0.5976, 0.2478, 0.4233], ["O", 0.6258, 0.8192, 0.5781], ["O", 0.0283, 0.2566, 0.7324], ["O", 0.2026, 0.8017, 0.3274], ["O", 0.6198, 0.9539, 0.2532], ["O", 0.5862, 0.9281, 0.4882], ["O", 0.4254, 0.8533, 0.8025], ["O", 0.3557, 0.2108, 0.5983], ["O", 0.8359, 0.4647, 0.454], ["Mg", 0.8939, 0.4593, 0.2734], ["Hf", 0.7703, 0.8168, 0.7327], ["O", 0.0067, 0.9033, 0.6346], ["Mg", 0.8239, 0.2743, 0.813], ["Hf", 0.1892, 0.3154, 0.4311], ["O", 0.3681, 0.806, 0.6838], ["O", 0.5433, 0.2142, 0.6567], ["O", 0.5194, 0.318, 0.7578], ["O", 0.0482, 0.6683, 0.6222], ["O", 0.1982, 0.9515, 0.5223], ["O", 0.2682, 0.3873, 0.5093], ["O", 0.8298, 0.6383, 0.3779], ["Mg", 0.0496, 0.1323, 0.3012], ["O", 0.7139, 0.7437, 0.6561], ["O", 0.8659, 0.0069, 0.6788], ["Mg", 0.6627, 0.7891, 0.4511], ["Hf", 0.5533, 0.3558, 0.6037], ["Mg", 0.1348, 0.0116, 0.8609], ["O", 0.449, 0.5892, 0.7978], ["Mg", 0.7177, 0.1398, 0.2919], ["O", 0.1034, 0.5015, 0.6646], ["Mg", 0.826, 0.1193, 0.4825], ["O", 0.7943, 0.1503, 0.4116], ["Mg", 0.3081, 0.1584, 0.5253], ["O", 0.8834, 0.1346, 0.3115], ["Mg", 0.3658, 0.9802, 0.3454], ["O", 0.3357, 0.1364, 0.352], ["Hf", 0.1048, 0.2991, 0.5526], ["O", 0.3979, 0.5704, 0.6903], ["O", 0.0145, 0.6893, 0.5102], ["O", 0.3185, 0.0747, 0.8317], ["O", 0.2379, 0.2948, 0.292], ["O", 0.1179, 0.8332, 0.8535], ["O", 0.6915, 0.1418, 0.7484], ["O", 0.1641, 0.2874, 0.6291], ["Hf", 0.5225, 0.6362, 0.6223], ["O", 0.1384, 0.1499, 0.8087], ["Hf", 0.5565, 0.8267, 0.3195], ["Mg", 0.2742, 0.8887, 0.8068], ["O", 0.7469, 0.4301, 0.5763], ["Hf", 0.6335, 0.9819, 0.7917], ["Mg", 0.845, 0.0232, 0.3799], ["O", 0.8476, 0.07, 0.5678], ["O", 0.5467, 0.9972, 0.3427], ["O", 0.9845, 0.2777, 0.8426], ["Hf", 0.0618, 0.8146, 0.5729], ["O", 0.8504, 0.4192, 0.7674], ["Hf", 0.0201, 0.0021, 0.4859], ["O", 0.0251, 0.2043, 0.4834], ["Hf", 0.7253, 0.4155, 0.3834], ["Hf", 0.5119, 0.4857, 0.7397], ["Mg", 0.4012, 0.3267, 0.333], ["O", 0.8154, 0.9752, 0.7878], ["O", 0.0671, 0.4904, 0.3026], ["O", 0.0683, 0.1663, 0.3814], ["Mg", 0.1518, 0.0497, 0.38], ["Mg", 0.8113, 0.1499, 0.6859], ["O", 0.136, 0.7345, 0.7457], ["Mg", 0.8854, 0.0821, 0.8575], ["Mg", 0.6878, 0.328, 0.4981], ["O", 0.2716, 0.4061, 0.8781], ["Mg", 0.7178, 0.6166, 0.3101], ["O", 0.7606, 0.2864, 0.2401], ["O", 0.2349, 0.946, 0.6318], ["O", 0.3888, 0.3826, 0.4147], ["O", 0.4719, 0.6525, 0.4767], ["O", 0.8454, 0.9552, 0.456], ["O", 0.5961, 0.4324, 0.3327], ["Mg", 0.4081, 0.1878, 0.425], ["O", 0.7144, 0.1856, 0.5237], ["O", 0.0196, 0.4187, 0.5485], ["Mg", 0.2351, 0.6764, 0.6333], ["O", 0.4355, 0.925, 0.5778], ["O", 0.9675, 0.8701, 0.7437], ["O", 0.8972, 0.6372, 0.281], ["Hf", 0.3817, 0.7052, 0.7486], ["O", 0.6784, 0.8406, 0.3748], ["O", 0.6885, 0.6351, 0.7628], ["Hf", 0.1845, 0.6131, 0.3544], ["O", 0.1161, 0.442, 0.4101], ["Mg", 0.0311, 0.535, 0.7435], ["Hf", 0.4942, 0.4886, 0.486], ["O", 0.376, 0.6794, 0.3383], ["O", 0.4997, 0.3081, 0.5116], ["O", 0.0279, 0.9438, 0.3215], ["O", 0.0816, 0.6686, 0.4079], ["Hf", 0.1854, 0.3985, 0.6951], ["O", 0.6235, 0.7046, 0.2773], ["O", 0.5528, 0.474, 0.6627], ["O", 0.9143, 0.8505, 0.5419], ["Hf", 0.923, 0.4585, 0.6076], ["Hf", 0.645, 0.0234, 0.5669], ["O", 0.1707, 0.0934, 0.7081], ["O", 0.522, 0.5135, 0.5674], ["O", 0.3033, 0.348, 0.7496], ["O", 0.8334, 0.324, 0.6606], ["O", 0.1087, 0.1126, 0.5561], ["Hf", 0.4403, 0.0014, 0.6552], ["Mg", 0.69, 0.3077, 0.72], ["O", 0.8089, 0.3452, 0.3377], ["O", 0.3576, 0.6406, 0.5891], ["Hf", 0.3233, 0.169, 0.7676], ["Hf", 0.0074, 0.7637, 0.3382], ["Hf", 0.1202, 0.8719, 0.7048], ["O", 0.0479, 0.8821, 0.4282], ["Hf", 0.1788, 0.109, 0.63], ["Hf", 0.1626, 0.3413, 0.8136], ["O", 0.6795, 0.6164, 0.4665], ["Mg", 0.8661, 0.6563, 0.4571], ["H", 0.7416, 0.268, 0.2031], ["H", 0.6027, 0.6878, 0.2401], ["H", 0.6594, 0.9397, 0.222], ["H", 0.2358, 0.3701, 0.2759], ["H", 0.5358, 0.6503, 0.8131], ["H", 0.364, 0.4778, 0.8774], ["H", 0.0345, 0.7503, 0.8489], ["H", 0.9186, 0.9171, 0.9139]]}, "structure_after_r2scan": {"lattice_angstrom": [[11.424, 0.0, 0.0], [-5.712, 9.894, 0.0], [0.0, 0.0, 25.22]], "sites_fractional": [["W", 0.2475, 0.6636, 0.0621], ["Se", 0.915, 0.3309, 0.995], ["Se", 0.915, 0.3301, 0.1278], ["W", 0.4131, 0.9959, 0.0612], ["Se", 0.0811, 0.6635, 0.9957], ["Se", 0.0806, 0.663, 0.1285], ["W", 0.2476, 0.1639, 0.0618], ["Se", 0.9137, 0.8281, 0.9969], ["Se", 0.9142, 0.8302, 0.1284], ["W", 0.4132, 0.4963, 0.0619], ["Se", 0.0815, 0.1651, 0.9956], ["Se", 0.0812, 0.164, 0.1282], ["W", 0.5805, 0.8305, 0.0616], ["Se", 0.2471, 0.4975, 0.9957], ["Se", 0.2472, 0.4968, 0.1284], ["W", 0.5803, 0.3301, 0.0615], ["Se", 0.2462, 0.9965, 0.9952], ["Se", 0.2478, 0.9971, 0.128], ["W", 0.7468, 0.6625, 0.0623], ["Se", 0.4136, 0.3302, 0.9953], ["Se", 0.4141, 0.33, 0.128], ["W", 0.9153, 0.9974, 0.0617], ["Se", 0.5805, 0.663, 0.9958], ["Se", 0.58, 0.6637, 0.128], ["W", 0.7484, 0.1643, 0.0612], ["Se", 0.4135, 0.8293, 0.9952], ["Se", 0.4141, 0.8306, 0.128], ["W", 0.9145, 0.4966, 0.0619], ["Se", 0.5806, 0.1633, 0.995], ["Se", 0.5798, 0.1623, 0.1268], ["W", 0.0811, 0.8297, 0.0622], ["Se", 0.7476, 0.4968, 0.9957], ["Se", 0.747, 0.4958, 0.1282], ["W", 0.0813, 0.3309, 0.0618], ["Se", 0.7483, 0.997, 0.9953], ["Se", 0.7486, 0.9977, 0.1272], ["O", 0.2367, 0.7133, 0.4889], ["O", 0.7021, 0.0925, 0.8543], ["Mg", 0.9166, 0.2886, 0.366], ["O", 0.569, 0.8185, 0.7402], ["Mg", 0.016, 0.5358, 0.4724], ["O", 0.9489, 0.9907, 0.8917], ["Mg", 0.9852, 0.0747, 0.7442], ["Hf", 0.4102, 0.7664, 0.5227], ["O", 0.3506, 0.9833, 0.4263], ["O", 0.1785, 0.5187, 0.7654], ["Hf", 0.1785, 0.8372, 0.457], ["O", 0.2031, 0.1447, 0.4544], ["O", 0.3055, 0.004, 0.7292], ["Mg", 0.575, 0.0678, 0.4193], ["Hf", 0.8127, 0.908, 0.6068], ["O", 0.616, 0.0423, 0.646], ["O", 0.5815, 0.2517, 0.4222], ["O", 0.6079, 0.8224, 0.578], ["O", 0.0085, 0.2581, 0.7313], ["O", 0.1857, 0.8085, 0.3272], ["O", 0.6077, 0.9579, 0.2504], ["O", 0.5746, 0.9347, 0.4881], ["O", 0.4066, 0.8551, 0.8017], ["O", 0.3372, 0.2142, 0.5981], ["O", 0.8194, 0.4683, 0.4539], ["Mg", 0.8769, 0.4682, 0.2727], ["Hf", 0.751, 0.8176, 0.732], ["O", 0.9892, 0.9067, 0.6333], ["Mg", 0.8096, 0.2753, 0.8115], ["Hf", 0.1702, 0.3172, 0.4306], ["O", 0.3496, 0.8079, 0.6827], ["O", 0.526, 0.2178, 0.6563], ["O", 0.5004, 0.3202, 0.7577], ["O", 0.0283, 0.6727, 0.6232], ["O", 0.1813, 0.9532, 0.5206], ["O", 0.2459, 0.3886, 0.5085], ["O", 0.8137, 0.6439, 0.3783], ["Mg", 0.0332, 0.1361, 0.3004], ["O", 0.6967, 0.7449, 0.6554], ["O", 0.8477, 0.0084, 0.6776], ["Mg", 0.6448, 0.7859, 0.4484], ["Hf", 0.5351, 0.3588, 0.6033], ["Mg", 0.1114, 0.0102, 0.858], ["O", 0.423, 0.5864, 0.7969], ["Mg", 0.7022, 0.1418, 0.2892], ["O", 0.0856, 0.5047, 0.6641], ["Mg", 0.8012, 0.1108, 0.4815], ["O", 0.7732, 0.1462, 0.4106], ["Mg", 0.2895, 0.1592, 0.5249], ["O", 0.8661, 0.1377, 0.3105], ["Mg", 0.3496, 0.9849, 0.344], ["O", 0.3198, 0.1409, 0.3511], ["Hf", 0.0804, 0.2964, 0.5513], ["O", 0.3791, 0.5716, 0.6897], ["O", 0.9997, 0.6921, 0.5094], ["O", 0.2962, 0.0742, 0.8303], ["O", 0.2214, 0.2978, 0.2909], ["O", 0.0965, 0.8325, 0.8533], ["O", 0.6732, 0.1426, 0.7488], ["O", 0.1414, 0.2878, 0.6282], ["Hf", 0.5041, 0.6384, 0.6217], ["O", 0.1174, 0.1511, 0.8075], ["Hf", 0.5395, 0.8305, 0.3173], ["Mg", 0.2529, 0.888, 0.8054], ["O", 0.7291, 0.4346, 0.5762], ["Hf", 0.6155, 0.9827, 0.792], ["Mg", 0.8274, 0.0218, 0.3784], ["O", 0.8323, 0.0732, 0.5669], ["O", 0.5306, 0.0013, 0.3402], ["O", 0.9711, 0.2816, 0.8424], ["Hf", 0.0451, 0.8177, 0.5718], ["O", 0.8326, 0.4198, 0.7667], ["Hf", 0.0023, 0.0026, 0.4845], ["O", 0.0034, 0.2026, 0.4818], ["Hf", 0.7103, 0.4209, 0.3834], ["Hf", 0.4921, 0.4871, 0.7391], ["Mg", 0.3854, 0.3313, 0.3323], ["O", 0.7983, 0.9772, 0.7869], ["O", 0.0576, 0.5127, 0.2955], ["O", 0.0499, 0.1677, 0.3807], ["Mg", 0.1359, 0.0535, 0.3791], ["Mg", 0.7942, 0.1523, 0.686], ["O", 0.1206, 0.7384, 0.7452], ["Mg", 0.8715, 0.085, 0.8562], ["Mg", 0.6708, 0.332, 0.4979], ["O", 0.2576, 0.3948, 0.8785], ["Mg", 0.6998, 0.6233, 0.3111], ["O", 0.745, 0.2944, 0.2399], ["O", 0.2173, 0.9488, 0.6301], ["O", 0.3696, 0.3853, 0.4138], ["O", 0.4564, 0.6561, 0.4764], ["O", 0.8269, 0.9513, 0.4539], ["O", 0.5808, 0.4373, 0.3323], ["Mg", 0.3913, 0.1911, 0.4244], ["O", 0.699, 0.1908, 0.5239], ["O", 0.0005, 0.421, 0.5482], ["Mg", 0.217, 0.6783, 0.6321], ["O", 0.4202, 0.9313, 0.5771], ["O", 0.949, 0.8703, 0.742], ["O", 0.8775, 0.6445, 0.2804], ["Hf", 0.3628, 0.708, 0.7477], ["O", 0.6599, 0.8392, 0.372], ["O", 0.6666, 0.6368, 0.763], ["Hf", 0.1675, 0.6177, 0.3517], ["O", 0.0986, 0.4426, 0.4061], ["Mg", 0.0132, 0.5379, 0.7428], ["Hf", 0.4726, 0.4885, 0.4856], ["O", 0.3597, 0.6859, 0.3368], ["O", 0.4808, 0.3096, 0.5109], ["O", 0.01, 0.9477, 0.3206], ["O", 0.0657, 0.6702, 0.4069], ["Hf", 0.1651, 0.3995, 0.694], ["O", 0.6053, 0.7074, 0.2753], ["O", 0.5349, 0.4765, 0.6624], ["O", 0.8961, 0.8509, 0.5406], ["Hf", 0.9051, 0.4619, 0.6071], ["Hf", 0.6296, 0.0296, 0.5673], ["O", 0.1523, 0.0938, 0.707], ["O", 0.5023, 0.5151, 0.5669], ["O", 0.2832, 0.348, 0.7481], ["O", 0.8164, 0.326, 0.6594], ["O", 0.0915, 0.1135, 0.5545], ["Hf", 0.4221, 0.004, 0.6545], ["Mg", 0.6715, 0.3093, 0.7199], ["O", 0.8023, 0.3581, 0.3387], ["O", 0.3416, 0.6458, 0.5883], ["Hf", 0.3046, 0.1698, 0.7661], ["Hf", 0.9904, 0.7684, 0.3379], ["Hf", 0.1014, 0.8725, 0.7024], ["O", 0.0329, 0.8846, 0.4263], ["Hf", 0.1595, 0.1126, 0.629], ["Hf", 0.1491, 0.3456, 0.8132], ["O", 0.6582, 0.6116, 0.4651], ["Mg", 0.8479, 0.6585, 0.4578], ["H", 0.7051, 0.2785, 0.2052], ["H", 0.5868, 0.6899, 0.238], ["H", 0.6582, 0.9442, 0.223], ["H", 0.2207, 0.3723, 0.2733], ["H", 0.5014, 0.6419, 0.818], ["H", 0.3528, 0.4498, 0.8838], ["H", 0.0135, 0.7499, 0.8472], ["H", 0.8924, 0.9058, 0.909]]}, "definitions": "The barrier for holes is the channel's valence edge less the insulator's, and that for electrons is the insulator's conduction edge less the channel's. By our own rule, the glass's valence edge passes over one filled level for every 20 anions, which in oxides usually puts it 0.2 to 0.7 eV under the highest, and with nitrogen can put it further. Its conduction edge passes over up to as many empty levels that are spread over fewer than ten atoms.", "run_times": ["r²SCAN and HSE06 on the channel in our DFT code, 2 runs (3 to 12 atoms): 24 to 45 s each on 16 vCPUs (AMD EPYC, Intel Xeon).", "melt, quench and vibrations of the glass with PET-MAD, 6 runs (110 atoms): 1,648 to 2,528 s each on 4 vCPUs (AMD EPYC).", "r²SCAN relaxation of the glass in our DFT code, 6 runs (110 atoms): 123 to 495 s each on 16 vCPUs (AMD EPYC, Intel Xeon).", "levels of the glass in our DFT code, once with HSE06 and twice with dielectric-dependent PBE0, 6 runs (110 atoms): 381 to 506 s each on 16 vCPUs (AMD EPYC).", "melt and quench of the film with PET-MAD, 16 runs (142 atoms): 811 to 3,202 s each on 4 vCPUs (AMD EPYC, Intel Xeon).", "relaxation of the sheet on the film with PET-MAD and D3, 16 runs (178 atoms): 383 to 1,352 s each on 4 vCPUs (AMD EPYC).", "r²SCAN+rVV10 relaxation of the stack in our DFT code, 16 runs (178 atoms): 99 to 812 s each on 16 vCPUs (AMD EPYC, Intel Xeon)."]}